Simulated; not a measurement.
{"formula": "HgCo(SCN)4", "space_group": "I-4", "property": "electric field gradients and quadrupole couplings", "method": {"name": "r²SCAN", "program": "dft", "known_error": "These runs use the DFT code's usual PAW data, as the ground state did."}, "notes": ["The gradients are for atoms at rest. Vzz is the tensor's principal value of largest size. A coupling is the size of eQVzz/h, for the isotope's tabulated quadrupole moment Q (Stone, IAEA, INDC(NDS)-0833, 2021).", "Spin–orbit coupling is left out, which can move the gradients at and beside Hg. In our tests it moved some heavy elements' by next to nothing, and Bi's in Bi₂Se₃ by over half.", "We haven't compared a gradient at Hg with measurement, so the known error doesn't cover it.", "The gradients are those of the magnetic state, whose order, uneven filling of the orbitals or slight distortion can give a site a gradient or an asymmetry that the structure's symmetry forbids. Where it makes a site's atoms differ, the largest is given. An NQR line leaves out the hyperfine field of that order, which would split it.", "The remaining notes are on the crystal's structure and ground state.", "r²SCAN can choose the wrong magnetic order, or give one to a crystal that really has none."], "caution": "The crystal's structure or ground state is in some doubt; see the notes after the results.", "structure": {"cell": {"a": 11.1, "c": 4.589}, "sites": [["Hg", "2a", 0, 0, 0], ["Co", "2c", 0, 0.5, 0.25], ["C", "8g", 0.0742, 0.2777, 0.8883], ["N", "8g", 0.0451, 0.3632, 0.0183], ["S", "8g", 0.1179, 0.16, 0.7018]], "relaxed_in": "r²SCAN", "starting_structure": "a calculated one from the Materials Project"}, "values": {"sites": {"Hg": {"Vzz_1e21_V_per_m2": 8.88, "asymmetry": 0.0, "Vzz_axis": "along c", "isotope": "201Hg", "quadrupole_coupling_size_MHz": 83.1, "highest_NQR_line_MHz": 41.5}, "Co": {"Vzz_1e21_V_per_m2": 1.33, "asymmetry": 0.0, "isotope": "59Co", "quadrupole_coupling_size_MHz": 13.5, "highest_NQR_line_MHz": 2.89}, "C": {"Vzz_1e21_V_per_m2": -3.47, "asymmetry": 0.02}, "N": {"Vzz_1e21_V_per_m2": -3.05, "asymmetry": 0.62, "isotope": "14N", "quadrupole_coupling_size_MHz": 1.51, "highest_NQR_line_MHz": 1.37}, "S": {"Vzz_1e21_V_per_m2": 19.6, "asymmetry": 0.74, "isotope": "33S", "quadrupole_coupling_size_MHz": 33.0, "highest_NQR_line_MHz": 17.9}}}, "ground_state": {"method": "r²SCAN", "program": "dft", "energy_above_hull_meV_per_atom": 293, "magnetic_order": "ferromagnetic", "kind_of_order_is_decided_in_this_method": false}, "notes_on_the_results": {"notes": ["The remaining notes are on the crystal's structure and ground state.", "The magnetic order is undecided, since the lowest states are too close to rank with confidence.", "The gap depends on the order: in r²SCAN and on the same k-points, another state, with opposed spins and no net moment, has a gap that is 0.13 eV wider.", "Without a U, the gap in r²SCAN of a compound with moments on an open d shell can be several times too narrow."]}, "run_times": {"this_property": ["r²SCAN single point with electric field gradients (14 atoms, 192 k-points, spin-polarised): 2.2 min on 4 vCPUs (Intel Xeon)."]}}